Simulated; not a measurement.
{"formula": "CaTi4Rh5", "space_group": "P4/mmm", "property": "electric field gradients and quadrupole couplings", "method": {"name": "r²SCAN", "program": "dft", "known_error": "In our tests on 74 crystals, 83 quadrupole couplings of various elements lay typically 10% from the measured ones, and within 25% four times in five, though small ones can be far off."}, "notes": ["The gradients are for atoms at rest. Vzz is the tensor's principal value of largest size. A coupling is the size of eQVzz/h, for the isotope's tabulated quadrupole moment Q (Stone, IAEA, INDC(NDS)-0833, 2021). A site's number counts its element's sites in the structure's order."], "caution": "Some of these results are doubtful; see the notes after them.", "values": {"sites": {"Ca": {"Vzz_1e21_V_per_m2": -5.13, "asymmetry": 0.0, "isotope": "43Ca", "quadrupole_coupling_size_MHz": 5.06, "highest_NQR_line_MHz": 1.09}, "Ti1": {"Vzz_1e21_V_per_m2": 0.66, "asymmetry": 0.0, "Vzz_axis": "along c", "isotope": "49Ti", "quadrupole_coupling_size_MHz": 3.92, "highest_NQR_line_MHz": 0.839}, "Ti2": {"Vzz_1e21_V_per_m2": 0.38, "asymmetry": 0.0, "Vzz_axis": "along c", "isotope": "49Ti", "quadrupole_coupling_size_MHz": 2.3, "highest_NQR_line_MHz": 0.492}, "Rh1": {"Vzz_1e21_V_per_m2": -1.56, "asymmetry": 0.0}, "Rh2": {"Vzz_1e21_V_per_m2": -4.44, "asymmetry": 0.0}, "Rh3": {"Vzz_1e21_V_per_m2": -2.45, "asymmetry": 0.0}}}, "structure": {"cell": {"a": 3.078, "c": 16.749}, "sites": [["Ca", "1a", 0, 0, 0], ["Ti", "2g", 0, 0, 0.2147], ["Ti", "2g", 0, 0, 0.4065], ["Rh", "1d", 0.5, 0.5, 0.5], ["Rh", "2h", 0.5, 0.5, 0.136], ["Rh", "2h", 0.5, 0.5, 0.3169]], "relaxed_in": "r²SCAN", "starting_structure": "a calculated one from the Alexandria database"}, "ground_state": {"method": "r²SCAN", "program": "dft", "energy_above_hull_meV_per_atom": 9, "magnetic_order": "none"}, "notes_on_the_results": {"notes": ["At Ca, Rh1, Rh2 and Rh3, a coarser mesh of k-points may change the gradient by up to a quarter, or by 0.04 × 10²¹ V/m² where it is small."]}, "run_times": {"this_property": ["r²SCAN single point with electric field gradients (10 atoms, 2,646 k-points): 21 s on 16 vCPUs (AMD EPYC).", "r²SCAN single point with electric field gradients (10 atoms, 1,156 k-points): 32 s on 4 vCPUs (AMD EPYC).", "Together these used 7.7 vCPU-minutes."]}}